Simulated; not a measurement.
{"formula": "ZrCoNi2", "space_group": "P4/mmm", "property": "orbital make-up of the electronic states", "method": {"name": "r²SCAN, with Löwdin's projections of the states", "program": "our DFT code", "known_error": "In our tests on 61 crystals, our DFT code and VASP agreed within 0.05 eV on a centre and 1 point on a share nine times in ten, but another choice of orbitals often changes a share by 10 to 60% of itself, and typically moves a centre by 0.1 eV, or by 0.3 for an early metal's d and 0.7 for a metal's p."}, "notes": ["Our DFT code projects the states on free atoms' orbitals, made orthogonal by Löwdin's method, and our own script averages over energy, so counts and shares are approximate.", "A shell's centre is the mean energy of the middle 80% of its filled states, over all its element's atoms, and its marks are the means around their 10% and 90% points. Its count includes its share of the bonds, so a formally empty shell has one too.", "Energies are from the Fermi level, and states are counted down to −12 eV, or −17 for Zr 4d. A shell may have gaps between its marks, so its centre is a mean and needn't be a level. Weight in a distant band can pull a mark far out, and the centre too.", "Densities of states are of both spins, and are converged to about 5%, except beside narrow peaks and in dips. Those at the Fermi level are averaged over about 0.1 eV, so beside a steep edge they take in its tail.", "The rest of the states lies in shells that aren't named, such as most elements' outer s, or in no orbital, as between the atoms. Most metals' empty p shells aren't projected on, so their neighbours' counts and shares take in part of that weight.", "The remaining notes are on the crystal's structure and ground state.", "r²SCAN puts the magnetic metals Cr, Fe and Co too low in energy beside many of their compounds, so one that has been made can seem unstable, most of all where that element is among its competing phases.", "r²SCAN can give a metal moments that are too large, or that the real one lacks, and can choose the wrong order."], "structure": {"cell": {"a": 3.677, "c": 3.787}, "sites": [["Zr", "1a", 0, 0, 0], ["Co", "1c", 0.5, 0.5, 0], ["Ni", "2e", 0, 0.5, 0.5]], "relaxed_in": "r²SCAN", "starting_structure": "a calculated one from the Alexandria database"}, "values": {"filled_shells": {"Zr 4d": {"electrons_per_atom": 3.3, "centre_eV": -3.11, "lower_mark_eV": -4.8, "upper_mark_eV": -1.1}, "Co 3d": {"electrons_per_atom": 7.9, "centre_eV": -1.85, "lower_mark_eV": -3.6, "upper_mark_eV": -0.7}, "Ni 3d": {"electrons_per_atom": 8.8, "centre_eV": -2.21, "lower_mark_eV": -3.7, "upper_mark_eV": -1.0}}, "states_at_the_fermi_level_per_eV_per_atom": 0.58, "mean_states_per_eV_per_atom_in_ranges_from_the_fermi_level": {"−1.5 to 0 eV": 1.45, "−0.3 to 0 eV": 0.39, "0 to 0.3 eV": 0.55, "0 to 1.5 eV": 0.69}, "shares_at_the_fermi_level_percent": {"Ni 3d": 46, "Co 3d": 41, "Zr 4d": 5, "the rest": 7}, "states_at_the_fermi_level_per_eV_per_atom_of_its_element": {"Zr 4d": 0.12, "Co 3d": 0.95, "Ni 3d": 0.54}}, "ground_state": {"method": "r²SCAN", "program": "our DFT code", "energy_above_hull_meV_per_atom": 103, "magnetic_order": "ferromagnetic"}, "notes_on_the_results": {"notes": ["Within 1.5 eV of the Fermi level the density of states, per eV and atom and averaged over about 0.1 eV, is highest (2.92) at the lower end of that range. Within 1.5 eV of the Fermi level it is lowest (0.074) at +0.75 eV."]}, "run_times": {"this_property": ["Our DFT code, r²SCAN single point with density of states (4 atoms, 900 k-points, 5,508-point k-mesh for the density of states, spin-polarised): 86 s on 4 vCPUs (Intel Xeon)."]}}